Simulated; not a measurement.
{"formula": "BiTa7O19", "space_group": "P-6c2", "property": "core-level binding energy in X-ray photoemission", "of": {"line": "Bi 4f7/2"}, "method": {"name": "HSE06 without the valence electrons' spin–orbit coupling, with a core electron taken out of one atom in a supercell of 162 atoms, and the valence electrons relaxed (ΔSCF)", "program": "dft", "known_error": "In our tests without moments, this calculation in HSE06 put 15 measured lines of elements past Ti too low by 0.4 to 2.8 eV, so only differences between one element's crystals should be set against measurements."}, "notes": ["The hole leaves the supercell charged. The DFT code adds 0.24 eV for its periodic images, with the electrons' permittivity of 5.4 to 5.6 that it gives in r²SCAN.", "Counted from the valence band's top, an energy tells as much of that top as of the atom's charge, and a spectrum that is counted from the Fermi level would lie higher.", "The energies are the calculation's own, with no measured line to set their scale. In the supercell, the DFT code's search for a lower state of the electrons was off. Satellites, vibrations and surfaces are left out.", "The remaining notes are on the crystal's structure and ground state.", "With spin–orbit coupling a gap in r²SCAN is usually too narrow, so it needn't be nearer the real one than the gap without."], "caution": "The crystal's structure or ground state is in some doubt; see the notes after the results.", "structure": {"cell": {"a": 6.226, "c": 20.055}, "sites": [["Bi", "2a", 0, 0, 0], ["Ta", "2c", "1/3", "2/3", 0], ["Ta", "12l", 0.0266, 0.3341, 0.1564], ["O", "4g", 0, 0, 0.134], ["O", "4h", "1/3", "2/3", 0.1669], ["O", "6k", 0.0437, 0.2922, 0.25], ["O", "12l", 0.0991, 0.3832, 0.0571], ["O", "12l", 0.4209, 0.0875, 0.6537]], "relaxed_in": "r²SCAN", "starting_structure": "a measured one from the Crystallography Open Database"}, "values": {"binding_energy_from_the_valence_band_top_eV": 155.51, "counted_from": "the valence band's top"}, "ground_state": {"method": "r²SCAN", "program": "dft", "energy_above_hull_meV_per_atom": 0, "magnetic_order": "none"}, "notes_on_the_results": {"notes": ["The same calculation in plain r²SCAN gives 157.19 eV. Part of that difference is the core's own, and alike in all of the element's crystals.", "The remaining notes are on the crystal's structure and ground state.", "The ground state's band edges weren't searched for again with spin–orbit coupling, so its gap with that may be too wide.", "Without spin–orbit coupling, a wide gap in r²SCAN of an oxide of Bi is typically within about 10% of the measured edge of absorption."]}, "run_times": {"this_property": ["HSE06 single point (54 atoms, 12 k-points): 68 s on 16 vCPUs (AMD EPYC).", "r²SCAN DFPT permittivity and Born charges with their ground state (54 atoms, 32 k-points, further k-points of its own for the field's response): 48 s on 16 vCPUs (AMD EPYC).", "pydefect, image-charge correction: 2 s on 4 vCPUs (AMD EPYC).", "HSE06 ΔSCF core-level binding energy from a ground state and a spin-polarised core-hole run (162 atoms, 4 k-points): 43 min on 32 vCPUs (Intel Xeon).", "r²SCAN single point (54 atoms, 12 k-points): 23 s on 4 vCPUs (AMD EPYC).", "r²SCAN ΔSCF core-level binding energy from a ground state and a spin-polarised core-hole run (162 atoms, 4 k-points): 2.9 min on 16 vCPUs (AMD EPYC).", "Together these used 24 vCPU-hours."]}}